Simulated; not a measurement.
{"formula": "LaY3Te6", "space_group": "P2_1/m", "property": "orbital make-up of the electronic states", "method": {"name": "r²SCAN+rVV10, with Löwdin's projections of the states", "program": "our DFT code", "known_error": "In our tests on 61 crystals, our DFT code and VASP agreed within 0.05 eV on a centre and 1 point on a share nine times in ten, but another choice of orbitals often changes a share by 10 to 60% of itself, and typically moves a centre by 0.1 eV, or by 0.3 for an early metal's d and 0.7 for a metal's p."}, "notes": ["Our DFT code projects the states on free atoms' orbitals, made orthogonal by Löwdin's method, and our own script averages over energy, so counts and shares are approximate.", "A shell's centre is the mean energy of the middle 80% of its filled states, over all its element's atoms, and its marks are the means around their 10% and 90% points. Its count includes its share of the bonds, so a formally empty shell has one too.", "Energies are from the valence-band top, and states are counted down to −12 eV, or −17 for La 5d, Y 4d, Te 5s and Te 5p. A shell may have gaps between its marks, so its centre is a mean and needn't be a level. Weight in a distant band can pull a mark far out, and the centre too.", "The shares of the highest filled and the lowest empty state are means over any states that are degenerate with them. Those within 0.3 eV can differ, since a flatter band nearby can outweigh that state.", "The rest of the states lies in shells that aren't named, such as most elements' outer s, or in no orbital, as between the atoms. Most metals' empty p shells aren't projected on, so their neighbours' counts and shares take in part of that weight.", "The d shells of La and Y are wide enough to take in part of the neighbours' states, so their weight in the filled states can be too high.", "The f shell of La is empty in the free atom, so its count is mixed in from other states, and its weight in the filled states depends much on the projection.", "r²SCAN puts the empty f levels of La too low, so their share of the lowest empty states can be too high.", "These states are calculated without spin–orbit coupling, which would split Te 5p.", "The remaining notes are on the crystal's structure and ground state.", "Without spin–orbit coupling, a narrow gap in r²SCAN+rVV10 of a compound of Sb, Te, Hg or Tl can be too wide as well as too narrow.", "With spin–orbit coupling a gap in r²SCAN+rVV10 is usually too narrow, so it needn't be nearer the real one than the gap without."], "caution": "The crystal's structure or ground state is in some doubt; see the notes after the results.", "values": {"filled_shells": {"La 5d": {"electrons_per_atom": 1.9, "centre_eV": null, "lower_mark_eV": null, "upper_mark_eV": -1.2}, "La 4f": {"electrons_per_atom": 0.2, "centre_eV": -1.71, "lower_mark_eV": -4.2, "upper_mark_eV": -0.7}, "Y 4d": {"electrons_per_atom": 1.8, "centre_eV": null, "lower_mark_eV": null, "upper_mark_eV": -1.2}, "Te 5s": {"electrons_per_atom": 1.7, "centre_eV": -10.78, "lower_mark_eV": -11.3, "upper_mark_eV": -10.0}, "Te 5p": {"electrons_per_atom": 4.6, "centre_eV": -2.37, "lower_mark_eV": -3.8, "upper_mark_eV": -1.0}}, "shares_within_0.3_eV_of_the_valence_band_top_percent": {"Te 5p": 88, "Y 4d": 5, "La 4f": 1, "La 5d": 1, "Te 5s": 1, "the rest": 3}, "shares_within_0.3_eV_of_the_conduction_band_bottom_percent": {"Y 4d": 47, "La 5d": 32, "Te 5p": 11, "La 4f": 3, "the rest": 5}, "shares_of_the_highest_filled_state_percent": {"Te 5p": 92, "Y 4d": 2, "La 5d": 1, "La 4f": 1, "the rest": 4}, "shares_of_the_lowest_empty_state_percent": {"Y 4d": 45, "La 5d": 29, "Te 5p": 17, "La 4f": 2, "the rest": 6}}, "structure": {"cell": {"a": 12.495, "b": 4.403, "c": 12.825, "beta": 109.35}, "sites": [["La", "2e", 0.0486, 0.25, 0.1974], ["Y", "2e", 0.1563, 0.25, 0.5839], ["Y", "2e", 0.4388, 0.25, 0.3354], ["Y", "2e", 0.6811, 0.25, 0.0004], ["Te", "2e", 0.1184, 0.25, 0.9669], ["Te", "2e", 0.39, 0.25, 0.5579], ["Te", "2e", 0.4839, 0.25, 0.1171], ["Te", "2e", 0.7375, 0.25, 0.7741], ["Te", "2e", 0.8031, 0.25, 0.2496], ["Te", "2e", 0.9151, 0.25, 0.5945]], "relaxed_in": "r²SCAN+rVV10", "starting_structure": "a calculated one from the Alexandria database"}, "ground_state": {"method": "r²SCAN+rVV10", "program": "our DFT code", "energy_above_hull_meV_per_atom": 9, "magnetic_order": "none"}, "notes_on_the_results": {"notes": ["Part of La 5d lies far down, among the s bands, which pull its lower mark down to −9.1 eV, and can pull its centre too, which comes out at −2.98 eV, so neither is given as a value.", "Part of Y 4d lies far down, among the s bands, which pull its lower mark down to −9.1 eV, and can pull its centre too, which comes out at −2.94 eV, so neither is given as a value.", "The remaining notes are on the crystal's structure and ground state.", "The ground state's band edges weren't searched for again with spin–orbit coupling, so its gap with that may be too wide."]}, "run_times": {"this_property": ["Our DFT code, r²SCAN+rVV10 single point with density of states (20 atoms, 63 k-points, 325-point k-mesh for the density of states): 96 s on 16 vCPUs (AMD EPYC)."]}}